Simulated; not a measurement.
{"formula": "RuS3O9", "space_group": "Cc", "property": "orbital make-up of the electronic states", "method": {"name": "r²SCAN, with Löwdin's projections of the states", "program": "our DFT code", "known_error": "In our tests on 61 crystals, our DFT code and VASP agreed within 0.05 eV on a centre and 1 point on a share nine times in ten, but another choice of orbitals often changes a share by 10 to 60% of itself, and typically moves a centre by 0.1 eV, or by 0.3 for an early metal's d and 0.7 for a metal's p."}, "notes": ["Our DFT code projects the states on free atoms' orbitals, made orthogonal by Löwdin's method, and our own script averages over energy, so counts and shares are approximate.", "A shell's centre is the mean energy of the middle 80% of its filled states, over all its element's atoms, and its marks are the means around their 10% and 90% points. Its count includes its share of the bonds, so a formally empty shell has one too.", "What a shell has below the lowest energy that is counted, as in the 2s bands of N, O and F, is left out, so its count can be short.", "Energies are from the valence-band top, and states are counted down to −12 eV. A shell may have gaps between its marks, so its centre is a mean and needn't be a level. Weight in a distant band can pull a mark far out, and the centre too.", "The shares of the highest filled and the lowest empty state are means over any states that are degenerate with them. Those within 0.3 eV can differ, since a flatter band nearby can outweigh that state.", "The rest of the states lies in shells that aren't named, such as most elements' outer s, or in no orbital, as between the atoms. Most metals' empty p shells aren't projected on, so their neighbours' counts and shares take in part of that weight.", "The remaining notes are on the crystal's structure and ground state.", "The gap in r²SCAN is typically 20 to 30% too narrow, by our tests."], "structure": {"cell": {"a": 12.879, "b": 7.667, "c": 9.354, "beta": 130.02}, "sites": [["Ru", "4a", 0, 0.2332, 0], ["S", "4a", 0.0952, 0.4214, 0.7863], ["S", "4a", 0.2016, 0.0563, 0.2265], ["S", "4a", 0.3408, 0.4531, 0.633], ["O", "4a", 0.0245, 0.4252, 0.8637], ["O", "4a", 0.0626, 0.2778, 0.6686], ["O", "4a", 0.0945, 0.4049, 0.2226], ["O", "4a", 0.1657, 0.1094, 0.0442], ["O", "4a", 0.2551, 0.3991, 0.9656], ["O", "4a", 0.2556, 0.3093, 0.5897], ["O", "4a", 0.3307, 0.1303, 0.3974], ["O", "4a", 0.3807, 0.4491, 0.2956], ["O", "4a", 0.4583, 0.4217, 0.6457]], "relaxed_in": "r²SCAN", "starting_structure": "a calculated one from the Alexandria database"}, "values": {"filled_shells": {"Ru 4d": {"electrons_per_atom": 6.4, "centre_eV": -1.8, "lower_mark_eV": -7.3, "upper_mark_eV": -0.1}, "S 3p": {"electrons_per_atom": 1.6, "centre_eV": -6.85, "lower_mark_eV": -9.1, "upper_mark_eV": -2.6}, "O 2p": {"electrons_per_atom": 4.7, "centre_eV": -4.73, "lower_mark_eV": -8.5, "upper_mark_eV": -2.2}}, "shares_within_0.3_eV_of_the_valence_band_top_percent": {"Ru 4d": 75, "O 2p": 21, "S 3p": 1, "the rest": 3}, "shares_within_0.3_eV_of_the_conduction_band_bottom_percent": {"S 3p": 43, "Ru 4d": 27, "O 2p": 26, "the rest": 4}, "shares_of_the_highest_filled_state_percent": {"Ru 4d": 74, "O 2p": 24, "S 3p": 1, "the rest": 2}, "shares_of_the_lowest_empty_state_percent": {"S 3p": 44, "Ru 4d": 27, "O 2p": 25, "the rest": 4}}, "ground_state": {"method": "r²SCAN", "program": "our DFT code", "energy_above_hull_meV_per_atom": 45, "magnetic_order": "none"}, "run_times": {"this_property": ["Our DFT code, r²SCAN single point with density of states (26 atoms, 5×5×5 k-mesh, 10×10×10 k-mesh for the density of states): 2.1 min on 16 vCPUs (AMD EPYC)."]}}